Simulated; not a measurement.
{"formula": "SnO", "space_group": "P4/nmm", "property": "relaxed structure and ground state", "method": {"name": "r²SCAN", "program": "dft", "spin_orbit_shift_from": {"band gap": "r²SCAN+SOC", "formation energy": "r²SCAN+SOC"}, "in_general": "The crystal is relaxed with density functional theory in a plane-wave PAW code, using r²SCAN, a meta-GGA functional, with spin. DFT starts from a learned potential's guess (PET-MAD or PET-OMat) where that lies near the starting structure, and from the starting structure too where the guess goes far. A few collinear magnetic orders are tried wherever a moment survives, and the relaxation keeps the starting symmetry unless such an order lowers it. All this is at 0 K, for perfectly ordered crystals, without zero-point energy, spin–orbit coupling, a Hubbard U or long-range dispersion forces."}, "values": {"volume_Å3_per_atom": 17.9, "density_g_per_cm3": 6.25, "formation_energy_eV_per_atom": -1.361, "cohesive_energy_eV_per_atom": 4.41, "band_gap_eV": 0.36, "least_direct_gap_eV": 2.36, "formation_energy_with_spin_orbit_eV_per_atom": -1.349, "band_gap_with_spin_orbit_eV": 0.36, "magnetic_order": "none"}, "structure": {"origin_choice": 2, "cell": {"a": 3.808, "c": 4.938}, "sites": [["Sn", "2c", 0.25, 0.25, 0.2323], ["O", "2a", 0.75, 0.25, 0]], "relaxed_in": "r²SCAN", "starting_structure": "a measured one from the Crystallography Open Database", "before_relaxation": {"space_group": "P4/nmm", "origin_choice": 2, "cell": {"a": 3.799, "c": 4.841}, "sites": [["Sn", "2c", 0.25, 0.25, 0.2369], ["O", "2a", 0.75, 0.25, 0]]}}, "measured": ["Measured at an unlisted temperature: a = 3.799 Å and c = 4.841 Å (Izumi, Journal of Solid State Chemistry, 1981; COD 1100021). The relaxed volume is 2.5% larger. In the measured cell, the relaxed fractional coordinates put every atom within 0.03 Å of its measured place."], "notes_on_the_results": {"notes": ["Relaxed SnO: space group P4/nmm, 4 atoms in the primitive cell, 17.90 Å³ per atom, 6.25 g/cm³", "Neighbours: Sn has 4 O at 2.22 Å [SnO₄, all to one side, with angles of 75 and 118°]. O has 4 Sn at 2.22 Å. The shortest Sn–Sn distance is 3.54 Å.", "The strongest bonds, judged by their lengths, form layers, and the shortest contact between those is Sn–Sn at 3.77 Å.", "Formation energy: −1.361 eV per atom, from grey Sn (space group Fd-3m) and O₂ molecules.", "Magnetism: no moments survive from a start with parallel spins.", "Band gap (r²SCAN): 0.36 eV, indirect, from Γ to M. The least direct gap is 2.36 eV, at a point near k = (0, 0, 0.11). Here k is in the reciprocal axes of the conventional cell.", "Band gap in r²SCAN, with spin–orbit coupling: 0.36 eV, against 0.36 eV without it. With it the least direct gap is 2.33 eV.", "In r²SCAN the coupling raises the formation energy by 0.012 eV per atom, to −1.349."]}, "run_times": {"this_calculation": ["r²SCAN single point, 4 runs (4 atoms): from 3 s (150 k-points) to 5 s (150 k-points, spin-polarised, light settings) on 4 vCPUs (AMD EPYC), summing to 16 s.", "r²SCAN relaxation, 2 runs (4 atoms): 5 s (490 k-points, 2 steps) and 8 s (256 k-points, 7 steps) on 4 vCPUs (AMD EPYC).", "r²SCAN single point with band energies, 4 runs (4 atoms, 288 k-points): from 3 s (bands at 5 k-points) to 6 s (bands at 161 k-points) on 4 vCPUs (AMD EPYC), summing to 17 s.", "r²SCAN+SOC single point with band energies (4 atoms, 150 k-points, bands at 12 k-points): 5 s on 4 vCPUs (AMD EPYC).", "Together these used 3.4 vCPU-minutes."]}}